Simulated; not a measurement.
{"formula": "C6H5N5", "space_group": "Cc", "property": "Bader charges", "method": {"name": "r²SCAN+rVV10, with Bader's analysis of the density", "program": "our DFT code", "known_error": "In our tests on over 100 crystals, our DFT code's and VASP's mean charges of an element differed by 0.01 e in the median, and by about 0.3 e at most, in perchlorates, where our DFT code's match a calculation with all the electrons."}, "notes": ["Sites are numbered by element in the order of the structure's list, and are given only where an element's atoms differ by 0.05 e or more.", "A Bader charge is not an oxidation state: in a salt it's usually smaller, and in an alloy it also counts how the atoms share the space.", "Our own script averages the atoms' charges, and gives any maximum of the density on a bond between two like atoms of a non-metal or metalloid to those atoms.", "The remaining notes are on the crystal's structure and ground state.", "In a crystal of molecules, the gap in r²SCAN+rVV10 was typically 35 to 45% narrower than by G₀W₀ in our tests."], "caution": "The crystal's structure or ground state is in some doubt; see the notes after the results.", "structure": {"cell": {"a": 6.828, "b": 7.422, "c": 11.841, "beta": 94.32}, "sites": [["C", "4a", 0, 0.0039, 0], ["C", "4a", 0.0497, 0.3672, 0.035], ["C", "4a", 0.106, 0.0633, 0.0988], ["C", "4a", 0.1316, 0.249, 0.1148], ["C", "4a", 0.1852, 0.0692, 0.6796], ["C", "4a", 0.4223, 0.3722, 0.423], ["H", "4a", 0.0627, 0.5122, 0.0447], ["H", "4a", 0.2128, 0.3025, 0.1891], ["H", "4a", 0.3398, 0.4133, 0.3456], ["H", "4a", 0.3897, 0.1068, 0.3776], ["H", "4a", 0.4782, 0.3622, 0.9822], ["N", "4a", 0.1575, 0.2472, 0.6655], ["N", "4a", 0.2553, 0.3232, 0.754], ["N", "4a", 0.297, 0.036, 0.7754], ["N", "4a", 0.3396, 0.1968, 0.8202], ["N", "4a", 0.4478, 0.1953, 0.4417]], "relaxed_in": "r²SCAN+rVV10", "starting_structure": "a measured one from the Crystallography Open Database"}, "values": {"mean_charges_e": {"C": 0.34, "H": 0.22, "N": -0.63}, "charges_of_unlike_sites_e": {"C1": 0.02, "C2": 0.48, "C3": 0.02, "C4": 0.04, "C5": 1.0, "C6": 0.48, "H1": 0.17, "H2": 0.1, "H3": 0.16, "H4": 0.55, "H5": 0.14, "N1": -0.7, "N2": -0.16, "N3": -0.76, "N4": -0.17, "N5": -1.38}, "mean_basin_volumes_Å3": {"C": 9.4, "H": 4.9, "N": 13.7}}, "ground_state": {"method": "r²SCAN+rVV10", "program": "our DFT code", "energy_above_hull_meV_per_atom": 271, "magnetic_order": "none"}, "notes_on_the_results": {"notes": ["The remaining notes are on the crystal's structure and ground state.", "Another structure of this formula, a measured one (COD 2233071) in space group P-1, made of separate C₆H₅N₅ molecules whose atoms are bonded differently, lies 10 meV per atom below the crystal."]}, "run_times": {"this_property": ["Our DFT code, r²SCAN+rVV10 single point with Bader charges (32 atoms, 144 k-points): 17 s on 16 vCPUs (AMD EPYC)."]}}